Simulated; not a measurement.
{"molecule": "TaO(OMe)2", "what": "How dimethoxooxotantalum ionises, takes up an electron and breaks into ions, in the gas", "formula": "C2H6O3Ta", "ligands": {"OMe": "methoxo"}, "about": "Each species is calculated as one molecule in vacuum, in its lowest form found. Molecules are chosen to fill series, and some have never been made.", "series": ["The ions of MO(OMe)2, in the gas", "The ions of Ta(O)X2, in the gas", "The ions of TaO(OMe)ₙ, in the gas", "Ions by the loss of O from MO(OMe)2, in the gas", "Ions by the loss of O from Ta(O)X2, in the gas", "Ions by the loss of O from TaO(OMe)ₙ, in the gas", "Ions by the loss of OMe from MO(OMe)2, in the gas", "Ions by the loss of X from Ta(O)X2, in the gas", "Ions by the loss of OMe from TaO(OMe)ₙ, in the gas"], "method": {"program": "PySCF 2.15.1, with density fitting. Our own code converges most of its orbitals, by direct minimisation, moves the atoms, and does some of its sums in a faster order.", "structures": "Relaxed in ωB97X-D3(BJ) and def2-TZVP (def2-SVP on C and H past 12 atoms), with core potentials beyond Kr, and with diffuse s and p functions for an anion. Differences of its forces gave the harmonic vibrations. Hirshfeld's charges and spins rest on spherical, spin-restricted Hartree–Fock atoms in their ground configurations, with fractional fillings.", "search": "A neutral's shapes, conformers and spins were searched with the learned potential OrbMol-v2, and then with DFT. Each ion was relaxed in its likely spins, first in def2-SVP, from the neutral's structure, from forms that the potential proposed and, with up to 8 atoms, from stretched and bent ones. It's the lowest form that any start reached, even if its bonds changed. Other isomers weren't searched for, and may lie lower.", "energies": "Differences of single points on those structures, with all electrons and scalar relativity (X2C), in x2c-TZVPPall with diffuse s, p and d functions (on H, x2c-TZVPall with a diffuse s). Each electronic state is the lowest found in ωB97X-D3(BJ), and the other methods start from it. Open shells are unrestricted, and so is a singlet where that was found to lower it. The main method is ωB97M-V, whose VV10 term is added after convergence, and B2GP-PLYP is a double hybrid. Each species has the spin that is lowest in ωB97M-V, unless all three other functionals put another lower. PBE0, and r²SCAN more so, tend to spread a hole or an extra electron too widely, which makes such ions too stable. An anion counts only if it holds its electron, in ωB97M-V and at its own structure, since the energy of one that doesn't depends on the basis.", "CCSD(T)": "On BHandHLYP's determinant of the same state, in x2c-QZVPPall with diffuse s to f functions (on H, x2c-TZVPPall with diffuse s and p). The empty orbitals are cut to the natural ones with fillings over about 10⁻⁴, and MP2 adds the rest. The valence is correlated, with the outer core of groups 1 to 12 and the filled d shell of groups 13 and 14. It isn't extrapolated to a complete basis.", "shared_terms": "Every method's value includes the same spin–orbit shift, from two-component X2C with Boettger's screening, in a split-valence basis, with 30% exact and 70% non-collinear Slater exchange, whose spin part is scaled where a transition metal's spin would otherwise change. In tests that scaling itself lowered a state by up to 0.14 eV (2% of an ionisation energy), and which states had it isn't recorded. The shift can also miss much of a degenerate level's lowering, which matters most in small radicals of heavy metals. Adiabatic values and thresholds are for 0 K, with the same unscaled zero-point energies. Vertical ones have none. An affinity is positive where the anion lies below the neutral.", "neutrals_whose_search_was_refined_in_PBE0-D3(BJ)_in_dft": ["TaO(OMe)2", "OCH3"]}, "checks_against_measurements": ["On 24 measured vertical ionisation energies of transition metals' compounds (d⁰ and d¹⁰ halides and oxides, metallocenes and two carbonyls), ωB97M-V is off by a mean of 0.22 eV (2.3%), which passes the limit of 5% that was set beforehand, as do its trends. It had no case like this one, so this counts as unchecked.", "On 23 measured adiabatic ionisation energies of transition metals' compounds (small oxides, carbonyls, Cp compounds and three monofluorides), ωB97M-V is off by a mean of 0.22 eV (2.9%), which passes the limit of 5% that was set beforehand, as do its trends. It had no case like this one, so this counts as unchecked.", "On 36 measured adiabatic electron affinities of transition metals' compounds (mostly oxides and carbonyls, with only two halides), ωB97M-V is off by a mean of 0.20 eV (9.8%), which passes the limit of 12% that was set beforehand, as do its trends. It had no case like this one, so this counts as unchecked.", "On 14 measured vertical detachment energies (two thirds of them of metal halides' closed-shell anions), ωB97M-V is off by a mean of 0.13 eV (2.7%), but that is too few to judge. It gave no value for 1 more. Its mean signed error is -2.0%, and its largest is 0.22 eV. Its differences between related molecules are 17% off, and 5 of the 5 that are clearly not zero have the right sign. The other methods' mean errors are PBE0-D3(BJ) 11.1% on 14, r²SCAN-D4 15.0% on 14, B2GP-PLYP-D3(BJ) 5.4% on 14, CCSD(T) 1.2% on 14.", "On 16 measured thresholds of dissociative ionisation (of halomethanes, three hydrides and three carbonyls), ωB97M-V is off by a mean of 0.25 eV (2.1%), which passes the limit of 3% that was set beforehand, as do its trends. It had no case like this one, so this counts as unchecked.", "Vertical affinities and the other thresholds have no check of their own."], "check_of_the_search": "120 of these molecules, of up to 25 atoms, were drawn at random and calculated again from other starts, with twice the search. Of 63 main-group ones, 59 kept their ionisation energies and adiabatic affinity within 0.05 eV (about 0.5% of an ionisation energy), and in 1 a value changed by over 0.2 eV or only one search found the ion. Of 57 with a transition metal, 54 kept their ionisation energies and adiabatic affinity within 0.05 eV (about 0.5% of an ionisation energy), and in none a value changed by over 0.2 eV or only one search found the ion.", "check_in_a_second_code": "Psi4 1.11 repeated ωB97M-V's single points for 56 small molecules drawn at random, from its own first guess and with no search for the electronic state. Of 99 adiabatic ionisation energies and affinities, 88 agree within 0.02 eV (about 0.2% of an ionisation energy, or 1% of an affinity), and 9 differ by over 0.1 eV. In 8 of those Psi4's total energies are the higher, as they would be if it stopped in a higher state. The median difference is 0.3 meV. ", "doubts": ["Some of these results are doubtful; see the notes after them."], "ionisation": {"vertical_ionisation_energy": {"eV": {"ωB97M-V": 7.77, "PBE0-D3(BJ)": 7.76, "r²SCAN-D4": 7.75, "B2GP-PLYP-D3(BJ)": 7.61, "CCSD(T)": 7.69}, "agreement": "They agree on its sign, and span 0.16 eV (2% of ωB97M-V's).", "of_which_eV": {"spin–orbit": 0.01}}, "adiabatic_ionisation_energy": {"eV": {"ωB97M-V": 7.29, "PBE0-D3(BJ)": 7.22, "r²SCAN-D4": 7.18, "B2GP-PLYP-D3(BJ)": 7.12, "CCSD(T)": 7.23}, "agreement": "They agree on its sign, and span 0.17 eV (2% of ωB97M-V's).", "of_which_eV": {"zero-point": 0.04, "spin–orbit": -0.05}}, "the_ion's_relaxation_from_the_neutral's_structure_in_ωB97M-V_eV": -0.47, "the_orbital_that_is_emptied_in_ωB97M-V": {"percent_on": {"Ta 5d": 56, "Ta 6s": 36, "O 2p": 4, "beyond the free atoms' filled and partly filled shells": 4}, "rms_radius_Å": 1.5, "without_that_electron_it_is_a": "singlet"}}, "attachment": {"vertical_electron_affinity": {"eV": {"ωB97M-V": 0.89, "PBE0-D3(BJ)": 0.8, "r²SCAN-D4": 0.73, "B2GP-PLYP-D3(BJ)": 0.87, "CCSD(T)": 0.96}, "agreement": "They agree on its sign, and span 0.23 eV (26% of ωB97M-V's).", "of_which_eV": {"spin–orbit": 0.01}}, "adiabatic_electron_affinity": {"eV": {"ωB97M-V": 1.02, "PBE0-D3(BJ)": 0.9, "r²SCAN-D4": 0.85, "B2GP-PLYP-D3(BJ)": 1.0, "CCSD(T)": 1.11}, "agreement": "They agree on its sign, and span 0.26 eV (25% of ωB97M-V's).", "of_which_eV": {"zero-point": 0.04, "spin–orbit": -0.01}}, "anion's_vertical_detachment_energy": {"eV": {"ωB97M-V": 1.14, "PBE0-D3(BJ)": 1.03, "r²SCAN-D4": 0.95, "B2GP-PLYP-D3(BJ)": 1.1, "CCSD(T)": 1.19}, "agreement": "They agree on its sign, and span 0.24 eV (21% of ωB97M-V's).", "of_which_eV": {"spin–orbit": 0.01}}, "the_ion's_relaxation_from_the_neutral's_structure_in_ωB97M-V_eV": -0.1, "the_extra_electron's_orbital_in_the_relaxed_anion_in_ωB97M-V": {"percent_on": {"Ta 5d": 51, "Ta 6s": 44}, "rms_radius_Å": 1.9, "without_that_electron_it_is_a": "doublet"}}, "breaking": {"a_threshold_is": "The least energy that an electron has to bring, for two parts at rest in their lowest forms. An ion can appear later than that, since no barrier or rate of breaking is calculated, and attachment happens only at the molecule's resonances, which aren't calculated either. A negative threshold means that the step gives out energy. To break a bond into neutrals or an ion pair, an electron usually has to excite the molecule first, which can take several eV more than the energy given. Only the breaks that are listed were calculated, and another, such as one within a ligand or the loss of H2 or HX, may need less.", "breaks": [{"parts": [{"species": "Ta(OMe)2", "name": "dimethoxotantalum", "spins": {"Ta(OMe)2": "doublet", "Ta(OMe)2⁺": "triplet", "Ta(OMe)2⁻": "triplet"}, "in_ωB97M-V_eV": {"adiabatic ionisation energy": 6.71, "adiabatic electron affinity": 0.29}}, {"species": "O", "name": "oxygen atom", "spins": {"O": "triplet", "O⁺": "quartet", "O⁻": "doublet"}, "in_ωB97M-V_eV": {"adiabatic ionisation energy": 13.79, "adiabatic electron affinity": 1.47}}], "thresholds": [{"bond dissociation energy at 0 K": "TaO(OMe)2 → Ta(OMe)2 + O", "eV": {"ωB97M-V": 7.53, "PBE0-D3(BJ)": 7.74, "r²SCAN-D4": 7.94, "B2GP-PLYP-D3(BJ)": 7.79, "CCSD(T)": 7.69}, "agreement": "They agree on its sign, and span 0.41 eV (5% of ωB97M-V's).", "of_which_eV": {"zero-point": -0.07, "spin–orbit": -0.16}}, {"dissociative ionisation": "e⁻ + TaO(OMe)2 → Ta(OMe)2⁺ + O + 2 e⁻", "eV": {"ωB97M-V": 14.24, "PBE0-D3(BJ)": 14.13, "r²SCAN-D4": 14.38, "B2GP-PLYP-D3(BJ)": 14.35, "CCSD(T)": 14.36}, "agreement": "They agree on its sign, and span 0.25 eV (2% of ωB97M-V's).", "of_which_eV": {"zero-point": -0.05, "spin–orbit": -0.11}, "dissociation_energy_of_TaO(OMe)2⁺_into_these_in_ωB97M-V_eV": 6.95}, {"dissociative ionisation": "e⁻ + TaO(OMe)2 → Ta(OMe)2 + O⁺ + 2 e⁻", "eV": {"ωB97M-V": 21.31, "PBE0-D3(BJ)": 21.57, "r²SCAN-D4": 21.63, "B2GP-PLYP-D3(BJ)": 21.44, "CCSD(T)": 21.19}, "agreement": "They agree on its sign, and span 0.44 eV (2% of ωB97M-V's).", "of_which_eV": {"zero-point": -0.07, "spin–orbit": -0.16}, "dissociation_energy_of_TaO(OMe)2⁺_into_these_in_ωB97M-V_eV": 14.02}, {"dissociative attachment": "e⁻ + TaO(OMe)2 → Ta(OMe)2⁻ + O", "eV": {"ωB97M-V": 7.24, "PBE0-D3(BJ)": 7.32, "r²SCAN-D4": 7.74, "B2GP-PLYP-D3(BJ)": 7.57, "CCSD(T)": 7.33}, "agreement": "They agree on its sign, and span 0.50 eV (7% of ωB97M-V's).", "of_which_eV": {"zero-point": -0.13, "spin–orbit": 0.04}, "dissociation_energy_of_TaO(OMe)2⁻_into_these_in_ωB97M-V_eV": 8.26}, {"dissociative attachment": "e⁻ + TaO(OMe)2 → Ta(OMe)2 + O⁻", "eV": {"ωB97M-V": 6.06, "PBE0-D3(BJ)": 6.37, "r²SCAN-D4": 6.45, "B2GP-PLYP-D3(BJ)": 6.42, "CCSD(T)": 6.3}, "agreement": "They agree on its sign, and span 0.39 eV (6% of ωB97M-V's).", "of_which_eV": {"zero-point": -0.07, "spin–orbit": -0.17}, "dissociation_energy_of_TaO(OMe)2⁻_into_these_in_ωB97M-V_eV": 7.08}, {"ion pair": "e⁻ + TaO(OMe)2 → Ta(OMe)2⁺ + O⁻ + e⁻", "eV": {"ωB97M-V": 12.77, "PBE0-D3(BJ)": 12.76, "r²SCAN-D4": 12.89, "B2GP-PLYP-D3(BJ)": 12.97, "CCSD(T)": 12.97}, "agreement": "They agree on its sign, and span 0.21 eV (2% of ωB97M-V's).", "of_which_eV": {"zero-point": -0.05, "spin–orbit": -0.11}}]}, {"parts": [{"species": "TaO(OMe)", "name": "methoxooxotantalum", "spins": {"TaO(OMe)": "singlet", "TaO(OMe)⁺": "doublet", "TaO(OMe)⁻": "doublet"}, "in_ωB97M-V_eV": {"adiabatic ionisation energy": 7.35, "adiabatic electron affinity": 1.08}}, {"species": "OCH3", "name": "methoxy radical", "spins": {"OCH3": "doublet", "OCH3⁺": "singlet", "OCH3⁻": "singlet"}, "in_ωB97M-V_eV": {"adiabatic ionisation energy, to OCH3⁺ (rearranged)": 7.17, "adiabatic electron affinity": 1.46}, "notes": ["OCH3⁺ has 1 stretched or broken C–H bond (1.89 Å) and 1 new O–H contact at a bonding distance (0.98 Å).", "In the search's def2-SVP, the lowest form with the neutral's bonds is a triplet 3.5 eV higher, which may not be a minimum."]}], "thresholds": [{"bond dissociation energy at 0 K": "TaO(OMe)2 → TaO(OMe) + OCH3", "eV": {"ωB97M-V": 4.95, "PBE0-D3(BJ)": 4.92, "r²SCAN-D4": 4.98, "B2GP-PLYP-D3(BJ)": 5.14, "CCSD(T)": 4.96}, "agreement": "They agree on its sign, and span 0.22 eV (4% of ωB97M-V's).", "of_which_eV": {"zero-point": -0.13, "spin–orbit": -0.04}}, {"dissociative ionisation": "e⁻ + TaO(OMe)2 → TaO(OMe)⁺ + OCH3 + 2 e⁻", "eV": {"ωB97M-V": 12.31, "PBE0-D3(BJ)": 12.1, "r²SCAN-D4": 12.1, "B2GP-PLYP-D3(BJ)": 12.23, "CCSD(T)": 12.3}, "agreement": "They agree on its sign, and span 0.21 eV (2% of ωB97M-V's).", "of_which_eV": {"zero-point": -0.12, "spin–orbit": 0.01}, "dissociation_energy_of_TaO(OMe)2⁺_into_these_in_ωB97M-V_eV": 5.01}, {"dissociative ionisation": "e⁻ + TaO(OMe)2 → TaO(OMe) + OCH3⁺ (rearranged) + 2 e⁻", "eV": {"ωB97M-V": 12.13, "PBE0-D3(BJ)": 12.29, "r²SCAN-D4": 12.43, "B2GP-PLYP-D3(BJ)": 12.32, "CCSD(T)": 12.1}, "agreement": "They agree on its sign, and span 0.33 eV (3% of ωB97M-V's).", "of_which_eV": {"zero-point": -0.02, "spin–orbit": -0.04}, "dissociation_energy_of_TaO(OMe)2⁺_into_these_in_ωB97M-V_eV": 4.84}, {"dissociative attachment": "e⁻ + TaO(OMe)2 → TaO(OMe)⁻ + OCH3", "eV": {"ωB97M-V": 3.87, "PBE0-D3(BJ)": 3.89, "r²SCAN-D4": 3.95, "B2GP-PLYP-D3(BJ)": 4.08, "CCSD(T)": 3.92}, "agreement": "They agree on its sign, and span 0.21 eV (5% of ωB97M-V's).", "of_which_eV": {"zero-point": -0.17, "spin–orbit": -0.16}, "dissociation_energy_of_TaO(OMe)2⁻_into_these_in_ωB97M-V_eV": 4.89}, {"dissociative attachment": "e⁻ + TaO(OMe)2 → TaO(OMe) + OCH3⁻", "eV": {"ωB97M-V": 3.49, "PBE0-D3(BJ)": 3.55, "r²SCAN-D4": 3.6, "B2GP-PLYP-D3(BJ)": 3.65, "CCSD(T)": 3.42}, "agreement": "They agree on its sign, and span 0.23 eV (7% of ωB97M-V's).", "of_which_eV": {"zero-point": -0.16, "spin–orbit": -0.04}, "dissociation_energy_of_TaO(OMe)2⁻_into_these_in_ωB97M-V_eV": 4.51}, {"ion pair": "e⁻ + TaO(OMe)2 → TaO(OMe)⁺ + OCH3⁻ + e⁻", "eV": {"ωB97M-V": 10.84, "PBE0-D3(BJ)": 10.72, "r²SCAN-D4": 10.71, "B2GP-PLYP-D3(BJ)": 10.73, "CCSD(T)": 10.76}, "agreement": "They agree on its sign, and span 0.13 eV (1% of ωB97M-V's).", "of_which_eV": {"zero-point": -0.15, "spin–orbit": 0.01}}]}], "notes": ["In ωB97M-V the lowest dissociative ionisation here is e⁻ + TaO(OMe)2 → TaO(OMe) + OCH3⁺ (rearranged) + 2 e⁻, at 12.13 eV. Another is lower in PBE0-D3(BJ), r²SCAN-D4 and B2GP-PLYP-D3(BJ).", "Of the thresholds given, the lowest whose ion keeps its own bonds is e⁻ + TaO(OMe)2 → TaO(OMe)⁺ + OCH3 + 2 e⁻, at 12.31 eV.", "In ωB97M-V the lowest dissociative attachment here is e⁻ + TaO(OMe)2 → TaO(OMe) + OCH3⁻, at 3.49 eV. It's the lowest in the other methods too."]}, "structures": [{"species": "TaO(OMe)2", "spin": "doublet", "⟨S²⟩_in_ωB97M-V": 0.75, "in_ωB97X-D3(BJ)": {"parts": [{"part": "Ta", "count": 1, "Hirshfeld_charge_e": 0.74, "Hirshfeld_spin": 0.97}, {"part": "O", "count": 1, "distances_Å": {"Ta–O": 1.725}, "Hirshfeld_charge_e": -0.44, "Hirshfeld_spin": 0.0}, {"part": "OMe", "count": 2, "distances_Å": {"Ta–O": 1.895}, "Hirshfeld_charge_e": -0.15, "Hirshfeld_spin": 0.01}], "angles_degrees": {"O–Ta–O": [115, 116, 123]}, "zero_point_energy_eV": 2.351, "atoms_Å": "Ta 0.000 0.000 0.000; O 1.268 0.177 -1.157; C -2.584 0.746 -1.702; O -1.742 0.407 -0.626; H -1.998 0.988 -2.593; H -3.191 1.612 -1.426; H -3.248 -0.093 -1.926; C 1.182 -2.214 1.956; O 0.340 -1.232 1.398; H 2.135 -2.258 1.421; H 0.693 -3.191 1.900; H 1.371 -1.974 3.005"}}, {"species": "TaO(OMe)2⁺", "spin": "singlet", "spins_relaxed": ["singlet", "triplet"], "starts_relaxed": {"by the learned potential": 30, "by DFT": 3}, "in_ωB97X-D3(BJ)": {"parts": [{"part": "Ta", "count": 1, "Hirshfeld_charge_e": 1.26}, {"part": "O", "count": 1, "distances_Å": {"Ta–O": 1.694}, "Hirshfeld_charge_e": -0.32}, {"part": "OMe", "count": 2, "distances_Å": {"Ta–O": 1.83}, "Hirshfeld_charge_e": 0.03}], "angles_degrees": {"O–Ta–O": [106, 107, 109]}, "zero_point_energy_eV": 2.395, "atoms_Å": "Ta 0.000 0.000 0.000; O -1.547 -0.451 -0.524; C 1.013 -2.967 -0.080; O 0.957 -1.551 0.163; H 1.744 -3.147 -0.867; H 0.025 -3.318 -0.377; H 1.330 -3.447 0.845; C 0.636 1.504 -2.685; O 0.724 1.022 -1.334; H 1.404 1.004 -3.273; H 0.818 2.578 -2.664; H -0.358 1.289 -3.077"}}, {"species": "TaO(OMe)2⁻", "spin": "singlet", "spins_relaxed": ["singlet", "triplet"], "starts_relaxed": {"by the learned potential": 52, "by DFT": 5}, "in_ωB97X-D3(BJ)": {"parts": [{"part": "Ta", "count": 1, "Hirshfeld_charge_e": 0.17}, {"part": "O", "count": 1, "distances_Å": {"Ta–O": 1.747}, "Hirshfeld_charge_e": -0.53}, {"part": "OMe", "count": 2, "distances_Å": {"Ta–O": 1.943}, "Hirshfeld_charge_e": -0.32}], "angles_degrees": {"O–Ta–O": [116, 129]}, "zero_point_energy_eV": 2.308, "atoms_Å": "Ta 0.000 0.000 0.000; O 0.960 1.455 0.114; C 2.108 -1.852 -1.392; O 0.881 -1.524 -0.824; H 2.602 -2.641 -0.808; H 1.967 -2.227 -2.416; H 2.786 -0.990 -1.437; C -2.645 1.045 1.324; O -1.803 0.122 0.713; H -2.171 2.030 1.431; H -3.564 1.174 0.734; H -2.933 0.698 2.327"}}], "notes_on_the_results": {"doubts": ["The methods disagree on the spin of Ta(OMe)2: the quartet is lower in PBE0-D3(BJ), by up to 0.07 eV. The relaxed Ta(OMe)2 is taken as the doublet in every method.", "The methods disagree on the spin of Ta(OMe)2⁺: the singlet is lower in ωB97M-V, by up to 0.07 eV. The relaxed Ta(OMe)2⁺ is taken as the triplet in every method.", "The methods disagree on the spin of Ta(OMe)2⁻: the singlet is lower in r²SCAN-D4, by up to 0.06 eV. The relaxed Ta(OMe)2⁻ is taken as the triplet in every method.", "In the reference determinant of B2GP-PLYP-D3(BJ), Ta(OMe)2⁻ is a mixture of spins (⟨S²⟩ is 2.19, against 2.00 for a pure triplet), which makes B2GP-PLYP-D3(BJ) less sure.", "In ωB97M-V, TaO(OMe) is a mixture of spins (⟨S²⟩ is 0.18, against 0.00 for a pure singlet), and no energy is corrected for that."]}, "run_times": ["ωB97X-D3(BJ) relaxations of a neutral species, with its vibrations, and its single points in four functionals and with spin–orbit coupling, and its ions at that structure, its Hartree–Fock orbitals and its dipole in small fields, in PySCF, 2 runs (11 to 12 atoms): 1,099 to 1,211 s each on 8 vCPUs (AMD EPYC).", "CCSD(T) in a quadruple-zeta basis, in PySCF, 12 runs (11 to 12 atoms): 454 to 3,102 s each on 16 vCPUs (AMD EPYC, Intel Xeon).", "search over the ions' shapes, conformers and spins, with the learned potential OrbMol-v2, 4 runs (5 to 12 atoms): 34 to 88 s each on 4 vCPUs (AMD EPYC).", "ωB97X-D3(BJ) relaxations of a cation, with its vibrations, and its single points in four functionals and with spin–orbit coupling, in PySCF, 2 runs (11 to 12 atoms): 720 to 953 s each on 8 vCPUs (AMD EPYC).", "ωB97X-D3(BJ) relaxations of an anion, with its vibrations, and its single points in four functionals and with spin–orbit coupling, in PySCF, 2 runs (11 to 12 atoms): 775 to 992 s each on 8 vCPUs (AMD EPYC, Intel Xeon).", "search over shapes, conformers and spins, with the learned potential OrbMol-v2, 2 runs (7 to 11 atoms): 32 to 51 s each on 4 vCPUs (AMD EPYC).", "ωB97X-D3(BJ) relaxations of a neutral species, with its vibrations, and its single points in four functionals and with spin–orbit coupling, and its ions at that structure, its Hartree–Fock orbitals and its dipole in small fields, in PySCF, 3 runs (1 to 7 atoms): 36 to 1,504 s each on 4 vCPUs (AMD EPYC).", "CCSD(T) in a quadruple-zeta basis, in PySCF, 6 runs (1 to 5 atoms): 5 to 30 s each on 4 vCPUs (AMD EPYC).", "ωB97X-D3(BJ) relaxations of a cation, with its vibrations, and its single points in four functionals and with spin–orbit coupling, in PySCF, 3 runs (1 to 7 atoms): 7 to 510 s each on 4 vCPUs (AMD EPYC).", "ωB97X-D3(BJ) relaxations of an anion, with its vibrations, and its single points in four functionals and with spin–orbit coupling, in PySCF, 3 runs (1 to 7 atoms): 10 to 956 s each on 4 vCPUs (AMD EPYC, Intel Xeon).", "CCSD(T) in a quadruple-zeta basis, in PySCF, 6 runs (7 atoms): 311 to 814 s each on 8 vCPUs (AMD EPYC)."]}